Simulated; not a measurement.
{"formula": "BaCu2Sb2Se6", "space_group": "P-1", "property": "band gap under pressure", "method": {"name": "r²SCAN+rVV10, from cells of slightly less and more volume with the shape and atoms relaxed, at 0 K", "program": "dft", "known_error": "In our tests of r²SCAN on nine mostly stiff crystals without moments, the gap's dE/d ln V was on average 1.0 eV from the measured one and its dE/dP 7 meV per GPa, though a soft crystal's error per GPa can be many times that."}, "notes": ["The slopes leave out spin–orbit coupling, which can change them.", "The remaining notes are on the crystal's structure and ground state.", "r²SCAN+rVV10 puts Cu's and Ag's filled d levels too high, so such a compound's gap is typically 0.6 to 1.1 eV too narrow, and can close."], "caution": "Some of these results are doubtful; see the notes after them.", "structure": {"cell": {"a": 6.063, "b": 7.335, "c": 8.585, "alpha": 77.52, "beta": 72.88, "gamma": 65.78}, "sites": [["Ba", "1a", 0, 0, 0], ["Cu", "2i", 0.4327, 0.1988, 0.6727], ["Sb", "2i", 0.1229, 0.2144, 0.4545], ["Se", "2i", -0.0046, 0.3812, 0.7242], ["Se", "2i", 0.2823, 0.8043, 0.5903], ["Se", "2i", 0.4087, 0.0748, 0.1321]], "relaxed_in": "r²SCAN+rVV10", "starting_structure": "a calculated one from the Alexandria database"}, "values": {"gap_slope_with_pressure_meV_per_GPa": null, "gap_slope_with_log_volume_eV": null, "least_direct_gap_slope_with_log_volume_eV": 1.38, "hydrostatic_bulk_modulus_GPa": 13.7}, "ground_state": {"method": "r²SCAN+rVV10", "program": "dft", "energy_above_hull_meV_per_atom": 150, "band_gap_eV": 0.48, "band_gap_with_spin_orbit_eV": 0.46, "magnetic_order": "none"}, "notes_on_the_results": {"notes": ["With 2% less and more volume (steps of 0.02 in ln V), and the shape and atoms relaxed, the pressure changes by +0.29 and −0.25 GPa, which is a bulk modulus of 13.7 GPa. Each 1% of volume changes a by 0.19%, b by 0.09% and c by 0.32%, and the angles too.", "The r²SCAN+rVV10 gap changes by −47 meV when squeezed and by +27 meV when stretched. Those make no single slope. The squeezed side alone gives a dE/d ln V of 2.37 eV and the stretched side 1.36, and neither counts as a result.", "The least direct gap changes by −25 meV when squeezed and by +30 meV when stretched, so its dE/d ln V is 1.38 eV and its dE/dP is −100.3 meV per GPa."]}, "run_times": {"this_property": ["r²SCAN+rVV10 relaxation in a fixed cell, 11 runs (11 atoms, 120 k-points): from 19 s (4 steps) to 81 s (7 steps) on 16 vCPUs, summing to 8.6 min.", "r²SCAN+rVV10 single point with band energies, 3 runs (11 atoms): from 15 s (80 k-points, bands at 78 k-points) to 31 s (75 k-points, bands at 80 k-points) on 16 vCPUs (Intel Xeon), summing to 69 s.", "Together these used 2.6 vCPU-hours."]}}